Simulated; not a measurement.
{"fragment": "HCOOH", "formula": "CH2O2", "covered_by": "Cl*, 8 in the cell, or 7.8 a nm²", "face": "Ir(111)", "about": "Part of a network of reactions for the thermal atomic layer deposition of Ir on itself. The slab was cut from the crystal at rev-vdW-DF2's lattice (a = 3.859 Å), and is 11.1 Å thick, with its lowest 67% of atoms held. In rev-vdW-DF2's tests of this slab with Cl, CO and an adatom, a finer k-mesh than the energies' moved an energy of adsorption by up to 0.02 eV (1.0%), a wider cell (where the site was the same) by 0.05 eV (2.3%), and more held layers by 0.06 eV (2.9%), where the percentages are of those energies' mean size.", "method": "Plane-wave PAW DFT in our DFT code. rev-vdW-DF2 made the structures and vibrations, from starts that learned potentials proposed, and r²SCAN+rVV10, optB88-vdW and RPBE are single points on those structures. optB88-vdW is close kin to rev-vdW-DF2, so their agreement shows little. RPBE has no dispersion, so it binds large fragments too weakly, to the slab and to each other. A star marks what is adsorbed. Energies are electronic, with no zero-point energy unless they say so. PET-MAD ran with D3 dispersion. The slab is Ir96, with its lowest 64 atoms held, in a cell of 1.03 nm² by 30 Å, with a dipole correction. Its k-mesh is 2×2 shifted for structures and 3×3 shifted for energies, which are extrapolated from a Gaussian smearing of 0.2 eV. Each energy had a search for lower electronic states. rev-vdW-DF2's also tested for a magnet, and the other methods have spin only where it found one. In a bond or a structure the slab's atoms are marked (s) and the layer's (l), and z is from the slab's highest atom under the layer alone. Atoms count as bonded within 1.22 times the sum of their covalent radii plus 0.1 Å, and hollows of different stacking aren't told apart. Wavenumbers are with the slab held still, so by the reduced mass the stretch of a bond to one of its atoms is too low, by up to about half where that atom is much the lighter. The layer is held still too, so the stretch of a heavy atom's bond to one of its light atoms can be several times too low. The layer's copies are spectators, and whatever the equation names is added to them. Every structure has that same count, which stay whole on the slab but are arranged anew, and its energy is taken against the layer alone, as its own search arranged it, which needn't be the lowest way. What is added can squeeze the spectators into the rest of a small cell, which can cost more than on a wide face at this coverage. Only a metal atom that is added, bare or in a complex, may bond to spectators, and not if one of its ligands is their like. Any other bond to one counts as another species, and so as another step. Whether such a layer would form, or last at a process's temperature, isn't tested here.", "the_layer_alone_in_rev-vdW-DF2": {"copies_by_their_bonds": {"Cl to 1 Ir": 4, "Cl to 3 Ir": 4}}, "known_errors": ["Against 9 binding energies of H, O and small molecules on Ru, Rh and Ir, derived from measurements, the mean absolute error was 0.33 eV (29% of the mean size) in rev-vdW-DF2, 0.49 (43%) in r²SCAN+rVV10, 0.33 (29%) in optB88-vdW and 0.29 (25%) in RPBE. In rev-vdW-DF2, all of them were too strong. RPBE's error is mostly that of NH₃ and two alkanes, which it binds too weakly or not at all. In rev-vdW-DF2, 7 differences between them of over 0.2 eV (0.61 on average) were 25% off, and 100% had the right sign. So rev-vdW-DF2 missed our pass mark (0.2 eV and 25%, with differences under 50% off and 85% right in sign). Trends between faces are barely tested. No measured case had a halogen, a precursor or a large ligand, or was on Mo or a compound.", "That check is of clean faces. Among spectators only two values were checked, water's binding among O on Ru and CO's barrier to burning among O on Rh (with 0.44 of a layer, against the measured 0.5), and the mean absolute error was 0.18 eV (20% of the mean size) in rev-vdW-DF2, 0.33 (37%) in r²SCAN+rVV10, 0.18 (21%) in optB88-vdW and 0.27 (30%) in RPBE. These are too few for a pass.", "A lower arrangement may exist. A fragment that is no step's reactant has seldom had such a start.", "Of 161 random states and tops on covered faces, a search twice as long from another seed found one lower by over 0.1 eV for 29 (18%), by 1.12 eV at most, and only a higher one for 25. It found one for 1 of the 2 that had none.", "In 14 random cases with no spin in the narrower cells, VASP's r²SCAN+rVV10 gave the saddles' heights over their two ends within 0.008 eV of this program's on average (1.0% of their mean size), and 0.04 eV at worst."], "search": "The learned potential PET-MAD relaxed 72 starts, and then 32 changes to the lowest. Some were set aside, as it bonded to a spectator (1 start). Another learned potential relaxed the lowest again. DFT relaxed 5 of the proposed structures.", "reaction": "HCOOH(g) → HCOOH*", "its_energy_eV": {"covered": {"rev-vdW-DF2": -0.29, "r²SCAN+rVV10": -0.35, "optB88-vdW": -0.36, "RPBE": 0.06, "range": "0.42 eV, 158% of their mean size (0.07 eV without RPBE)", "signs": "differ, but only by RPBE's"}, "clean": {"rev-vdW-DF2": -0.74, "r²SCAN+rVV10": -0.96, "optB88-vdW": -0.75, "RPBE": -0.06}}, "rise_from_the_clean_face_eV": {"rev-vdW-DF2": 0.45, "r²SCAN+rVV10": 0.61, "optB88-vdW": 0.4, "RPBE": 0.11, "range": "0.50 eV, 127% of their mean size (0.21 eV without RPBE)", "signs": "agree"}, "in_rev-vdW-DF2": {"bonded": "it lies clear of the slab", "bonded_on_the_clean_face": "O to 1 Ir", "bonds_to_the_slab_Å": "none, and the nearest contact is 4.05 Å", "own_bonds_Å": {"O1–C2": 1.21, "C2–H3": 1.11, "C2–O4": 1.35, "O4–H5": 0.99}, "bader_charge_e": -0.02, "bader_charges_e": {"O1": -1.14, "C2": 1.57, "H3": 0.07, "O4": -1.09, "H5": 0.57}, "work_function_eV": {"the_layer_alone": 6.01, "with_it": 6.12}, "wavenumbers_cm-1": "34 39 59 73 102 150 623 751 1003 1096 1271 1354 1728 2940 3377", "to_the_nearest_spectators_Å": ["H5–Cl(l) 2.29", "O1–Cl(l) 3.06", "O4–Cl(l) 3.16"], "structure_Å": "O1 0.00 0.00 4.79; C2 -0.16 -1.19 4.92; H3 -0.93 -1.66 5.57; O4 0.56 -2.15 4.31; H5 1.24 -1.71 3.74; Cl(l) 2.95 -1.09 2.34; Cl(l) 0.17 0.73 1.82; Cl(l) 0.16 -4.04 1.82"}, "notes": ["HCOOH* is bound differently on the clean face (O to 1 Ir), so the two faces' values are of unlike states."], "run_times": ["a search for a fragment's layers with the learned potential PET-MAD (112 atoms): 2,053 s on 16 vCPUs (AMD EPYC).", "anneals by molecular dynamics, and relaxations with a learned potential, and not DFT (104 atoms): 101 s on one shared H100.", "relaxations with a learned potential, and not DFT, 2 runs (104 to 109 atoms): 1 to 3 s each on one shared H100.", "rev-vdW-DF2 relaxation of a slab in our DFT code, 9 runs (104 to 109 atoms): 65 to 677 s each on 16 vCPUs (AMD EPYC, Intel Xeon).", "rev-vdW-DF2 single point on a slab in our DFT code, with a search for lower electronic states, 5 runs (104 to 109 atoms): 75 to 997 s each on 16 vCPUs (AMD EPYC, Intel Xeon).", "a search for a fragment's poses with the learned potential PET-MAD (101 atoms): 772 s on 16 vCPUs (AMD EPYC).", "a search for a fragment's poses among spectators with the learned potential PET-MAD (109 atoms): 911 s on 16 vCPUs (Intel Xeon).", "r²SCAN+rVV10 single point on a slab in our DFT code, with a search for lower electronic states, 2 runs (104 to 109 atoms): 359 to 498 s each on 16 vCPUs (AMD EPYC).", "optB88-vdW single point on a slab in our DFT code, with a search for lower electronic states, 2 runs (104 to 109 atoms): 86 to 101 s each on 16 vCPUs (AMD EPYC).", "RPBE single point on a slab in our DFT code, with a search for lower electronic states, 2 runs (104 to 109 atoms): 64 to 102 s each on 16 vCPUs (AMD EPYC).", "rev-vdW-DF2 force constants of an adsorbate by finite differences in our DFT code (109 atoms): 985 s on 16 vCPUs (AMD EPYC)."]}